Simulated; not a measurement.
{"material": "amorphous SiO₂/largely crystalline HfO₂ with an oxide layer of 75% Sc and 25% V", "family": "dipole layers between amorphous silica and largely crystalline hafnia", "design": {"dopant": "V", "codopant": "Sc", "share": 75}, "added_cations_1e14_per_cm2": {"Sc": 5.44, "V": 1.81}, "method": "Learned potentials made this structure. NEP89 quenched the two films, and PET-MAD relaxed them, and then, with every mass set to 25 u, melted the middle of the stack at 5000 K, held it at 3200 K for 4.5 ps, cooled it to 1400 K in 9 ps and then to 100 K, and relaxed it. r²SCAN at 500 eV (PAW, Γ point, dipole correction) then relaxed it for up to 12 steps, towards 0.12 eV/Å. Atoms tagged 0 stayed where the potentials put them, and those tagged 2 moved as one body. The undoped stacks' and crystalline oxides' values were calculated beforehand in the DFT code, with the same PAW files. A threshold shift is the vacuum step of a blank, which is the same stack with a layer of HfO₂, less this stack's.", "check_against_measurements": "This method missed its check: for six elements, differences between mean shifts were 0.32 V off, where 0.25 was allowed and predicting no change gives 0.44. That supports a large change's direction, and not its size. The other quantities are unchecked. Measured with Sc alone, in other stacks: −0.05 V for a whole film of its oxide, with fixed charge taken out (Adachi et al., ECS Transactions 11(4), 157, 2007). No measured shift was compared for V.", "limits": "There is no silicon channel, gate metal or fixed charge, and the layer was put at the interface by hand. The potentials have no explicit long-range electrostatics. PET-MAD's energies favour large dipoles more than r²SCAN's do, so it probably exaggerates differences between layers. The slab's free faces can set its gap. The melt's height is fixed by an assumed volume for each oxide, which the added thickness mostly repeats.", "note": "This is one small glass. Its step scatters from glass to glass by 0.6 to 1.2 V, depending on the layer, so only the mean of many is a prediction. A state's shares are as the DFT code divides it among the atoms, and another division would give other shares.", "zero_of_the_shifts": "The blank only adds HfO₂ to HfO₂, which should shift nothing, yet its vacuum step lies 0.26 ± 0.05 V from that of the stack with no layer, for an unknown cause. So the zero of these shifts is unsure by about that much, and those from the blank were mostly more negative than the measured ones. This layer's mean shift is negative from the blank and positive from the stack with no layer, so the calculation doesn't show which way it moves a threshold.", "threshold_shift_of_all_cells_V": {"mean": -0.195, "standard_error": 0.083, "cells": 126, "mean_from_the_stack_with_no_layer": 0.074}, "r2SCAN": {"vacuum_step_hafnia_less_silica_eV": -1.706, "slab_gap_eV": 2.691, "highest_filled_state_shares": {"O": 0.93, "Si": 0.01, "Hf": 0.02, "V": 0.0, "Sc": 0.03}, "lowest_empty_state_shares": {"O": 0.26, "Si": 0.01, "Hf": 0.0, "V": 0.67, "Sc": 0.05}, "threshold_shift_V": 0.029, "largest_force_left_eV_per_angstrom": 0.099, "dopants": {"Sc": {"effective_coordination_number": 4.5, "oxygen_bond_angstrom": 2.041, "share_of_its_oxygens_on_Si": 0.45, "share_of_its_oxygens_on_Hf": 0.36}, "V": {"effective_coordination_number": 3.94, "oxygen_bond_angstrom": 1.713, "share_of_its_oxygens_on_Si": 0.12, "share_of_its_oxygens_on_Hf": 0.25}}, "Si_O_Si_bridges": 40, "oxygens_on_one_Si": 16, "O_O_bonds": 0}, "structure_from_the_learned_potentials": {"cell_angstrom": [10.5, 10.5, 29.0], "elements": "O O O O Si O O Si Si Si O O Si O O O O Si Si O O O O O Si Si O Si O O O O O Si Si Si O Si Si Si Si O O O O O O Si O O O O O O O O O O Si Si Si O O Si O O Si O O O Si O O O Hf O O Hf O O O Hf O O Hf O Hf Hf O O O O Hf Hf Hf O O O Hf Hf O O O O O O O Hf Hf Hf Hf O O Hf Hf O O O O Hf O O Hf Hf O Hf O Hf O O O Hf O O O O O O Hf O O O O O V O O O O O O O Sc O V Sc O Sc O O Sc O Sc Sc O O", "tags": "0100101111100111011011101001101010000000011100100110101000010000011011102121121212222122211211122112222222111111122211111211211212121212222212111111111111111111111111", "positions_angstrom": [[6.782, 2.084, 7.54], [8.049, 8.275, 15.207], [2.41, 1.189, 8.337], [6.141, 0.869, 5.3], [9.556, 5.485, 14.076], [6.708, 7.78, 6.569], [9.43, 9.52, 13.112], [0.197, 2.17, 10.781], [9.86, 4.707, 9.734], [9.373, 8.526, 14.373], [0.733, 1.255, 14.33], [4.824, 8.987, 5.421], [7.979, 6.825, 6.987], [3.142, 4.382, 12.642], [4.826, 6.283, 9.705], [9.523, 8.61, 10.616], [10.348, 5.186, 8.222], [2.495, 0.417, 9.754], [8.713, 7.398, 9.945], [9.706, 1.882, 7.943], [0.489, 3.574, 10.022], [7.234, 7.057, 10.592], [9.773, 6.195, 10.415], [5.014, 4.557, 7.737], [5.315, 10.436, 11.023], [10.426, 5.354, 6.607], [1.465, 5.712, 6.155], [7.765, 3.804, 11.969], [2.099, 9.365, 9.42], [2.702, 5.34, 8.433], [8.536, 4.003, 10.474], [10.083, 3.88, 6.05], [7.768, 7.129, 17.72], [9.359, 0.531, 8.777], [7.016, 2.098, 5.927], [4.957, 0.007, 6.029], [5.346, 5.989, 5.479], [6.513, 0.741, 8.397], [1.21, 9.049, 8.061], [5.143, 7.518, 6.088], [9.977, 2.309, 6.396], [9.777, 7.109, 13.592], [7.844, 2.3, 12.592], [6.18, 4.04, 11.775], [9.336, 6.486, 6.111], [7.905, 10.429, 8.416], [3.84, 0.466, 10.606], [2.366, 6.455, 7.306], [0.948, 1.643, 6.061], [5.588, 0.472, 12.523], [6.18, 0.865, 9.977], [7.331, 5.355, 7.176], [5.571, 0.467, 15.988], [8.602, 1.874, 5.587], [3.997, 3.675, 10.058], [1.222, 7.476, 7.851], [6.362, 3.542, 5.527], [3.753, 7.246, 6.952], [2.174, 0.802, 6.741], [5.615, 7.2, 10.792], [5.979, 4.816, 6.457], [10.334, 9.829, 8.336], [5.356, 10.391, 7.626], [4.13, 4.898, 9.054], [1.809, 9.721, 6.713], [0.48, 4.802, 13.932], [7.206, 8.222, 16.572], [3.577, 0.885, 5.921], [9.5, 1.145, 10.287], [3.759, 5.914, 14.697], [0.964, 8.778, 16.638], [8.545, 7.534, 8.307], [7.61, 5.609, 21.873], [4.014, 2.55, 17.446], [2.359, 6.728, 22.17], [2.81, 4.122, 19.598], [7.471, 9.486, 17.581], [9.361, 1.477, 22.171], [8.095, 0.954, 14.809], [7.608, 8.136, 21.681], [9.259, 6.891, 20.01], [4.109, 4.145, 23.27], [4.1, 2.888, 21.687], [5.859, 8.101, 23.633], [2.358, 1.48, 22.171], [3.94, 0.318, 18.519], [5.861, 6.727, 22.165], [4.108, 9.394, 23.268], [2.362, 5.294, 23.7], [9.556, 9.411, 19.537], [2.161, 6.951, 12.542], [0.606, 8.135, 21.684], [7.693, 8.336, 19.519], [4.045, 2.452, 19.492], [4.266, 5.766, 19.289], [5.862, 5.293, 23.693], [0.607, 2.886, 21.689], [5.373, 3.037, 14.56], [6.251, 1.288, 14.325], [5.86, 1.478, 22.17], [9.36, 2.85, 23.641], [2.356, 8.102, 23.639], [5.859, 0.042, 23.696], [2.36, 0.044, 23.697], [4.108, 0.363, 21.877], [7.608, 2.885, 21.685], [8.444, 4.375, 18.578], [2.464, 1.423, 16.739], [7.302, 3.094, 19.505], [0.902, 3.488, 19.559], [3.934, 9.097, 19.693], [4.061, 7.701, 18.397], [5.975, 9.467, 19.599], [0.609, 9.39, 23.268], [7.61, 9.39, 23.266], [9.36, 0.04, 23.698], [0.475, 5.272, 18.748], [2.443, 6.759, 20.106], [5.897, 6.769, 20.08], [6.016, 0.411, 17.884], [5.725, 7.977, 16.126], [7.61, 0.36, 21.879], [0.656, 7.609, 19.607], [9.343, 5.794, 17.644], [9.358, 8.099, 23.636], [0.448, 0.374, 19.274], [1.831, 9.347, 19.681], [7.611, 4.144, 23.266], [5.801, 1.589, 20.076], [9.358, 5.293, 23.695], [5.497, 4.049, 19.45], [0.61, 4.142, 23.272], [2.177, 1.606, 20.112], [5.858, 2.853, 23.638], [2.354, 8.168, 16.247], [0.61, 0.359, 21.878], [0.611, 5.608, 21.879], [2.358, 2.852, 23.643], [9.361, 6.726, 22.166], [4.101, 8.137, 21.683], [9.648, 1.829, 19.997], [4.108, 5.611, 21.878], [2.958, 1.733, 12.953], [0.175, 7.697, 17.622], [2.127, 0.44, 13.723], [4.249, 5.377, 17.316], [2.938, 0.139, 15.205], [2.412, 3.01, 15.498], [1.689, 9.639, 12.705], [9.203, 5.536, 15.678], [1.037, 10.284, 17.333], [1.477, 1.214, 10.678], [4.164, 3.944, 15.829], [8.44, 4.861, 13.071], [3.481, 6.061, 12.993], [9.291, 1.096, 13.341], [0.998, 2.202, 18.018], [4.516, 3.055, 11.816], [0.054, 8.978, 15.338], [7.218, 1.925, 17.969], [0.362, 8.253, 12.015], [4.949, 6.719, 12.23], [1.52, 3.232, 13.62], [4.0, 7.184, 16.39], [0.01, 2.52, 12.331], [5.388, 8.836, 10.749]]}, "structure_after_r2SCAN": {"cell_angstrom": [10.5, 10.5, 29.0], "elements": "O O O O Si O O Si Si Si O O Si O O O O Si Si O O O O O Si Si O Si O O O O O Si Si Si O Si Si Si Si O O O O O O Si O O O O O O O O O O Si Si Si O O Si O O Si O O O Si O O O Hf O O Hf O O O Hf O O Hf O Hf Hf O O O O Hf Hf Hf O O O Hf Hf O O O O O O O Hf Hf Hf Hf O O Hf Hf O O O O Hf O O Hf Hf O Hf O Hf O O O Hf O O O O O O Hf O O O O O V O O O O O O O Sc O V Sc O Sc O O Sc O Sc Sc O O", "tags": "0100101111100111011011101001101010000000011100100110101000010000011011102121121212222122211211122112222222111111122211111211211212121212222212111111111111111111111111", "positions_angstrom": [[6.782, 2.084, 7.54], [7.728, 8.388, 14.872], [2.41, 1.189, 8.337], [6.141, 0.869, 5.3], [9.478, 5.692, 13.893], [6.708, 7.78, 6.569], [9.279, 9.726, 12.93], [0.173, 2.18, 10.732], [9.882, 4.733, 9.726], [9.115, 8.716, 14.161], [0.786, 1.492, 14.423], [4.824, 8.987, 5.421], [7.979, 6.825, 6.987], [3.077, 4.63, 12.413], [4.825, 6.301, 9.673], [9.504, 8.648, 10.55], [10.348, 5.186, 8.222], [2.481, 0.41, 9.747], [8.718, 7.401, 9.932], [9.706, 1.882, 7.943], [0.513, 3.599, 10.023], [7.248, 7.053, 10.577], [9.788, 6.215, 10.412], [5.014, 4.557, 7.737], [5.311, 10.46, 10.976], [10.426, 5.354, 6.607], [1.465, 5.712, 6.155], [7.726, 3.926, 11.873], [2.082, 9.356, 9.427], [2.702, 5.34, 8.433], [8.55, 4.021, 10.41], [10.083, 3.88, 6.05], [7.623, 7.32, 17.442], [9.359, 0.531, 8.777], [7.016, 2.098, 5.927], [4.957, 0.007, 6.029], [5.346, 5.989, 5.479], [6.513, 0.741, 8.397], [1.21, 9.049, 8.061], [5.143, 7.518, 6.088], [9.977, 2.309, 6.396], [9.649, 7.317, 13.436], [7.774, 2.445, 12.576], [6.176, 4.221, 11.613], [9.336, 6.486, 6.111], [7.905, 10.429, 8.416], [3.806, 0.417, 10.614], [2.366, 6.455, 7.306], [0.948, 1.643, 6.061], [5.592, 0.48, 12.478], [6.153, 0.923, 9.956], [7.331, 5.355, 7.176], [5.502, 0.642, 15.739], [8.602, 1.874, 5.587], [3.99, 3.667, 10.045], [1.222, 7.476, 7.851], [6.362, 3.542, 5.527], [3.753, 7.246, 6.952], [2.174, 0.802, 6.741], [5.635, 7.246, 10.715], [5.979, 4.816, 6.457], [10.334, 9.829, 8.336], [5.356, 10.391, 7.626], [4.13, 4.898, 9.054], [1.809, 9.721, 6.713], [0.411, 5.076, 13.626], [7.036, 8.428, 16.331], [3.577, 0.885, 5.921], [9.457, 1.172, 10.278], [3.649, 6.112, 14.499], [0.782, 8.952, 16.348], [8.545, 7.534, 8.307], [7.435, 5.719, 21.584], [3.712, 2.667, 17.111], [2.183, 6.838, 21.881], [2.618, 4.209, 19.302], [7.439, 9.695, 17.294], [9.185, 1.586, 21.882], [8.065, 1.108, 14.779], [7.433, 8.245, 21.392], [9.111, 7.026, 19.689], [3.933, 4.254, 22.981], [3.925, 2.998, 21.398], [5.683, 8.21, 23.344], [2.183, 1.589, 21.882], [3.885, 0.455, 18.35], [5.685, 6.836, 21.876], [3.932, 9.503, 22.979], [2.186, 5.404, 23.411], [9.447, 9.561, 19.28], [2.107, 7.196, 12.327], [0.43, 8.244, 21.395], [7.655, 8.548, 19.225], [3.864, 2.54, 19.16], [4.049, 5.878, 19.012], [5.686, 5.402, 23.405], [0.431, 2.995, 21.4], [5.18, 3.169, 14.178], [6.251, 1.47, 14.145], [5.684, 1.587, 21.881], [9.184, 2.959, 23.353], [2.181, 8.211, 23.35], [5.683, 0.151, 23.408], [2.184, 0.153, 23.409], [3.933, 0.472, 21.589], [7.433, 2.994, 21.397], [8.275, 4.527, 18.354], [2.054, 1.763, 16.3], [7.092, 3.242, 19.224], [0.701, 3.636, 19.305], [3.826, 9.243, 19.44], [3.724, 7.851, 18.136], [5.877, 9.536, 19.291], [0.433, 9.5, 22.98], [7.434, 9.499, 22.978], [9.184, 0.149, 23.409], [0.328, 5.41, 18.484], [2.245, 6.823, 19.848], [5.621, 6.853, 19.809], [5.902, 0.537, 17.627], [5.494, 8.295, 16.07], [7.434, 0.47, 21.591], [0.546, 7.76, 19.336], [9.187, 5.955, 17.455], [9.183, 8.208, 23.347], [0.344, 0.532, 18.992], [1.702, 9.485, 19.442], [7.435, 4.253, 22.978], [5.654, 1.708, 19.798], [9.182, 5.402, 23.407], [5.285, 4.142, 19.116], [0.434, 4.251, 22.984], [1.988, 1.722, 19.811], [5.682, 2.962, 23.349], [2.104, 8.346, 15.748], [0.434, 0.468, 21.59], [0.436, 5.717, 21.591], [2.182, 2.962, 23.354], [9.186, 6.836, 21.878], [3.925, 8.247, 21.395], [9.492, 1.935, 19.726], [3.933, 5.721, 21.59], [2.898, 1.962, 12.765], [0.098, 7.846, 17.37], [2.125, 0.669, 13.592], [4.125, 5.566, 17.034], [2.992, 0.403, 15.013], [2.254, 3.454, 15.217], [1.583, 9.836, 12.702], [9.136, 5.688, 15.487], [0.949, 10.44, 17.065], [1.424, 1.193, 10.637], [4.081, 4.117, 15.605], [8.354, 5.018, 12.946], [3.408, 6.283, 12.814], [9.276, 1.244, 13.351], [0.74, 2.392, 17.734], [4.536, 3.23, 11.86], [-0.342, 9.233, 15.245], [7.016, 2.126, 17.66], [0.346, 8.408, 11.94], [4.94, 6.862, 12.165], [1.491, 3.537, 13.347], [3.778, 7.413, 16.157], [-0.003, 2.556, 12.28], [5.448, 8.879, 10.628]]}, "run_times": ["melt and quench of 2 cells with the learned potential PET-MAD, 64 runs (166 atoms): 2,687 to 6,491 s each on 4 vCPUs (AMD EPYC, Intel Xeon).", "r²SCAN relaxation, 128 runs (166 atoms): 112 to 1,077 s each on 16 vCPUs (AMD EPYC, Intel Xeon).", "HSE06 single point, 4 runs (166 atoms): 555 to 1,062 s each on 16 vCPUs (AMD EPYC, Intel Xeon)."]}